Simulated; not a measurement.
{"formula": "RbLuO2", "space_group": "P6_3/mmc", "property": "spin–orbit splittings at the band edges", "method": {"name": "r²SCAN with spin–orbit coupling", "program": "dft", "known_error": "In our tests on 11 semiconductors with no atom heavier than tellurium, r²SCAN's split-off energies were typically 5% under the measured ones (in Carrier and Wei, arXiv:cond-mat/0403409), while its gaps are usually too narrow, and its spin splittings have had only one test against measurement (Sakano et al., arXiv:1205.3005)."}, "notes": ["The bands, and so the gap, were made self-consistent with spin–orbit coupling, with no atom moved.", "The crystal has an inversion, which with time reversal keeps every level twofold, so no band's spins are split.", "r²SCAN puts lutetium's filled 4f level too high, so it may form the valence top here or mix into it, where a real crystal's doesn't.", "The remaining notes are on the crystal's structure and ground state.", "The gap in r²SCAN is typically 20 to 30% too narrow, by our tests."], "structure": {"cell": {"a": 3.399, "c": 12.961}, "sites": [["Rb", "2c", "1/3", "2/3", 0.25], ["Lu", "2a", 0, 0, 0], ["O", "4f", "1/3", "2/3", 0.5871]], "relaxed_in": "r²SCAN", "starting_structure": "a calculated one from the Alexandria database"}, "values": {"r²SCAN_gap_without_the_coupling_eV": 4.03, "r²SCAN_gap_with_the_coupling_eV": 3.83, "valence_top_at": "Γ", "conduction_bottom_at": "M", "valence_spin_splitting_meV": 0, "valence_spin_splitting_coefficient_α_eV_Å": 0, "conduction_spin_splitting_meV": 0, "conduction_spin_splitting_coefficient_α_eV_Å": 0}, "ground_state": {"method": "r²SCAN", "program": "dft", "energy_above_hull_meV_per_atom": 0, "magnetic_order": "none"}, "notes_on_the_results": {"notes": ["Without the coupling, neither edge is a threefold level that lies clear of the other bands, so no split-off energy is given."]}, "run_times": {"this_property": ["r²SCAN+SOC single point with band energies (8 atoms, 98 k-points, with a search for the band edges over many further k-points): 8 s on 16 vCPUs (Intel Xeon)."]}}